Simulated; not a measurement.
{"step": "Rh(CH2CHCHCH2)(Cp)* → Rh(cyclo[CCHCHCHCH])(CH2CHCHCH2)* + H*", "covered_by": "H*, 20 in the cell, or 11.2 a nm²", "abbreviations": {"Cp": "cyclopentadienyl, C5H5"}, "face": "Rh(211)", "about": "Part of a network of reactions for the thermal atomic layer deposition of Rh on itself. The slab was cut from the crystal at rev-vdW-DF2's lattice (a = 3.811 Å), and is 8.4 Å thick, with its lowest 50% of atoms held. It has (111) terraces three atoms wide, between (100) steps. In rev-vdW-DF2's tests of this slab with Cl, CO and an adatom, a finer k-mesh than the energies' moved an energy of adsorption by up to 0.02 eV (1.3%), a wider cell (where the site was the same) by 0.006 eV (0.4%), and more held layers by 0.03 eV (1.7%), where the percentages are of those energies' mean size. The clean slab has no moment in rev-vdW-DF2, but r²SCAN+rVV10 has a magnetic state that is 2 meV an atom lower, which isn't used.", "method": "Plane-wave PAW DFT in our DFT code. rev-vdW-DF2 made the structures and vibrations, from starts that learned potentials proposed, and r²SCAN+rVV10, optB88-vdW and RPBE are single points on those structures. optB88-vdW is close kin to rev-vdW-DF2, so their agreement shows little. RPBE has no dispersion, so it binds large fragments too weakly, to the slab and to each other. A star marks what is adsorbed. Energies are electronic, with no zero-point energy unless they say so. PET-MAD ran with D3 dispersion. The slab is Rh120, with its lowest 60 atoms held, in a cell of 1.78 nm² by 25 Å, with a dipole correction. Its k-mesh is 2×2 shifted for structures and 2×2 shifted for energies, which are extrapolated from a Gaussian smearing of 0.2 eV. Each energy had a search for lower electronic states. rev-vdW-DF2's also tested for a magnet, and the other methods have spin only where it found one. In a bond or a structure the slab's atoms are marked (s) and the layer's (l), and z is from the slab's highest atom under the layer alone. Atoms count as bonded within 1.22 times the sum of their covalent radii plus 0.1 Å, and hollows of different stacking aren't told apart. Wavenumbers are with the slab held still, so by the reduced mass the stretch of a bond to one of its atoms is too low, by up to about half where that atom is much the lighter. The layer is held still too, so the stretch of a heavy atom's bond to one of its light atoms can be several times too low. The layer's copies are spectators, and whatever the equation names is added to them. Every structure has that same count, which stay whole on the slab but are arranged anew, and its energy is taken against the layer alone, as its own search arranged it, which needn't be the lowest way. What is added can squeeze the spectators into the rest of a small cell, which can cost more than on a wide face at this coverage. Only a metal atom that is added, bare or in a complex, may bond to spectators, and not if one of its ligands is their like. Any other bond to one counts as another species, and so as another step. Whether such a layer would form, or last at a process's temperature, isn't tested here. Each reactant and product is at its lowest found, in a cell of its own with the whole layer. But Rh(CH2CHCHCH2)(Cp)* was sought by landing the free molecule, so a lower form may lie behind a barrier. A path may pass through such a form, and the values still count from the given one.", "the_layer_alone_in_rev-vdW-DF2": {"copies_by_their_bonds": {"H to 2 Rh": 10, "H to 3 Rh": 10}}, "search": "The learned potential PET-MAD began 18 scans and 40 guesses with the bonds half made, tried tops in 80 further arrangements of the spectators, and refined the lowest. DFT tried 3 of its lowest paths, and a lower one may exist. Moves between sites, of the spectators too, are taken to be faster than the step.", "known_errors": ["Against 15 barriers of small molecules on Ru, Rh, Ir and NiAl, derived from measurements (three are those of functionals that match molecular beams, one of them RPBE), the mean absolute error was 0.41 eV (46% of the mean size) in rev-vdW-DF2, 0.50 (55%) in r²SCAN+rVV10, 0.35 (39%) in optB88-vdW and 0.16 (18%) in RPBE. On average rev-vdW-DF2 put the 7 from the gas 0.56 eV (77%) too low, the 5 splittings on the surface 0.29 eV (31%) too low and the 3 recombinations 0.28 eV (22%) too high. In rev-vdW-DF2, 29 differences between them of over 0.2 eV (0.87 on average) were 58% off, and 86% had the right sign. So rev-vdW-DF2 missed our pass mark (0.2 eV and 25%, with differences under 50% off and 85% right in sign). RPBE met it. Trends between faces are barely tested. No measured case had a halogen, a precursor or a large ligand, or was on Mo or a silicide.", "In all 26 whole reactions that were checked against tabulated enthalpies (of metal halides, carbonyls and RuO₄), all four methods put the way from the gaseous precursor to the film too far uphill, by a mean 1.6 to 1.9 eV a molecule (47% to 57% of the mean size). Their spread doesn't show this error, and how it's shared among the steps is unknown.", "That check is of clean faces. Among spectators only two values were checked, water's binding among O on Ru and CO's barrier to burning among O on Rh (with 0.44 of a layer, against the measured 0.5), and the mean absolute error was 0.18 eV (20% of the mean size) in rev-vdW-DF2, 0.33 (37%) in r²SCAN+rVV10, 0.18 (21%) in optB88-vdW and 0.27 (30%) in RPBE. These are too few for a pass.", "A lower arrangement may exist. A fragment that is no step's reactant has seldom had such a start.", "Of 161 random states and tops on covered faces, a search twice as long from another seed found one lower by over 0.1 eV for 29 (18%), by 1.12 eV at most, and only a higher one for 25. It found one for 1 of the 2 that had none.", "In 14 random cases with no spin in the narrower cells, VASP's r²SCAN+rVV10 gave the saddles' heights over their two ends within 0.008 eV of this program's on average (1.0% of their mean size), and 0.04 eV at worst."], "outcome": "The top is a saddle that was converged on DFT's forces, with a negative curvature along its mode. DFT relaxations from its two sides gave the structures before and after it. Those could stop at 0.05 eV/Å, so either may be a shelf and no true minimum.", "top_above_the_reactants_eV": {"covered": {"rev-vdW-DF2": 0.52, "r²SCAN+rVV10": 0.53, "optB88-vdW": 0.55, "RPBE": 0.61, "range": "0.09 eV, 16% of their mean size (0.03 eV without RPBE)"}, "clean": {"rev-vdW-DF2": 0.51, "r²SCAN+rVV10": 0.5, "optB88-vdW": 0.61, "RPBE": 0.59}}, "top_above_the_free_molecule_eV": {"covered": {"rev-vdW-DF2": -2.32, "r²SCAN+rVV10": -2.93, "optB88-vdW": -2.12, "RPBE": 0.56, "range": "3.49 eV, 176% of their mean size (0.81 eV without RPBE)", "signs": "differ, but only by RPBE's"}, "clean": {"rev-vdW-DF2": -3.33, "r²SCAN+rVV10": -3.88, "optB88-vdW": -3.18, "RPBE": -0.66}}, "rise_of_the_top_from_the_clean_face_eV": {"rev-vdW-DF2": 1.01, "r²SCAN+rVV10": 0.94, "optB88-vdW": 1.06, "RPBE": 1.23, "range": "0.29 eV, 27% of their mean size (0.12 eV without RPBE)", "signs": "agree"}, "entrance": "PET-MAD pressed the molecule through the layer onto the slab and lifted it off in several ways, and DFT relaxed only the highest point of the lowest one or two, with the height of its centre held and springs that keep its bonds from stretching far, which can raise it. A point whose layer then moved by over 0.8 Å is passed over, so the easiest way in may be lower. It lay 3.1 Å from the slab, and at -0.55 eV against the free molecule in rev-vdW-DF2. So no clear barrier over the gas was seen, but the potential may hide one further in.", "rates": {"about": "By transition-state theory, at kT/h over the highest in free energy of the top and the two sides, with no tunnelling, diffusion or count of equivalent paths. Where two fragments meet, a constant is per site, and is to be multiplied by both coverages. The adsorbate's atoms vibrate harmonically on a rigid slab, with imaginary modes and those under 50 cm⁻¹ raised to that, which understates the entropy of what is loosely bound. They leave out the layer's own vibrations and the entropy of its arrangements. The products apart have no energy here, so no rise to them is counted.", "°C": [200, 300, 400], "forward": {"rev-vdW-DF2_zero_point_change_to_the_top_eV": -0.11, "rev-vdW-DF2_prefactor_over_the_top_at_300_°C_per_s": "4.4e+12", "log10_rate_constant_per_s": {"rev-vdW-DF2": [8.2, 9.0, 9.6], "r²SCAN+rVV10": [8.2, 9.0, 9.6], "optB88-vdW": [7.9, 8.8, 9.4], "RPBE": [7.3, 8.3, 9.0], "range": [0.9, 0.7, 0.6], "range_without_RPBE": [0.3, 0.2, 0.2]}}, "from_the_gas": {"about": "Of an ideal gas that is trapped at every collision, and then either leaves or takes this step, on 15 sites a nm². It assumes a free way to where the path begins, which may be a ready hole in the layer, so the real chance may be orders of magnitude lower.", "collisions_per_site_and_s_at_10_Pa": [5400.0, 4900.0, 4500.0], "log10_chance_per_collision_if_the_way_in_is_free": {"rev-vdW-DF2": [0.0, 0.0, 0.0], "r²SCAN+rVV10": [0.0, 0.0, 0.0], "optB88-vdW": [0.0, 0.0, 0.0], "RPBE": [-10.8, -9.8, -9.2], "range": [10.8, 9.8, 9.2], "range_without_RPBE": [0.0, 0.0, 0.0]}}}, "in_rev-vdW-DF2": {"apart": {"Rh(CH2CHCHCH2)(Cp)*": "Rh to 5 Rh; C to 1 Rh (×5)", "H*": "H to 2 Rh"}, "along_the_path": {"before": {"eV_against_the_top_on_the_structures_mesh": -0.53, "parting_C14–H15_Å": 1.12, "bonded": "Rh to 5 Rh; C to 1 Rh (×4); C to 2 Rh"}, "top": {"eV_against_the_top_on_the_structures_mesh": 0.0, "parting_C14–H15_Å": 1.7, "bonded": "Rh to 5 Rh; C to 1 Rh (×4); C to 2 Rh; H to 1 Rh"}, "after": {"eV_against_the_top_on_the_structures_mesh": -0.45, "parting_C14–H15_Å": 2.9, "bonded": "Rh to 5 Rh; C to 1 Rh (×4); C to 2 Rh; H to 2 Rh"}}, "at_the_top": {"bonds_to_the_slab_Å": {"Rh1–Rh(s)": [2.64, 2.67, 2.7, 2.71, 2.77], "C2–Rh(s)": [2.16], "C5–Rh(s)": [2.4], "C7–Rh(s)": [2.17], "C12–Rh(s)": [2.18], "C14–Rh(s)": [2.07, 2.1], "H15–Rh(s)": [1.59]}, "own_bonds_Å": {"C2–C5": 1.43, "C5–C7": 1.44, "Rh1–C9": 2.16, "C7–C9": 1.47, "C12–C14": 1.46, "Rh1–C16": 2.32, "C14–C16": 1.48, "Rh1–C18": 2.14, "C16–C18": 1.43, "Rh1–C20": 2.35, "C12–C20": 1.46, "C18–C20": 1.43}, "bader_charge_e": -0.04, "bader_charges_e": {"Rh1": 0.27, "C2": -0.09, "C5": -0.09, "C7": -0.07, "C9": -0.1, "C12": -0.08, "C14": -0.17, "C16": -0.07, "C18": -0.08, "C20": -0.08}, "work_function_eV": {"the_layer_alone": 5.7, "with_it": 4.72}, "wavenumbers_cm-1": "636i 92 104 121 134 149 169 194 198 225 243 266 293 300 347 400 443 459 489 573 584 593 640 702 760 769 790 808 827 856 878 883 938 950 962 988 1006 1022 1033 1060 1077 1125 1158 1241 1243 1273 1346 1354 1361 1369 1408 1442 1937 2915 2952 2986 2995 3014 3077 3092 3106 3116 3127", "to_the_nearest_spectators_Å": ["H15–H(l) 2.01", "H8–H(l) 2.06", "H17–H(l) 2.27"], "structure_Å": "Rh1 0.00 0.00 0.87; C2 2.80 4.27 2.02; H3 3.02 5.15 2.63; H4 3.30 3.36 2.38; C5 1.45 4.15 1.55; H6 0.88 5.09 1.53; C7 0.63 2.98 1.36; H8 -0.42 3.25 1.24; C9 0.82 1.66 1.98; H10 0.19 1.61 2.89; H11 1.86 1.42 2.23; C12 -1.82 -1.88 2.18; H13 -2.80 -2.20 2.51; C14 -0.85 -2.69 1.46; H15 -1.21 -4.32 1.79; C16 0.47 -2.09 1.76; H17 1.41 -2.56 1.49; C18 0.32 -1.04 2.72; H19 1.10 -0.60 3.33; C20 -1.09 -0.78 2.80; H21 -1.55 -0.04 3.45; Rh(s) -0.32 1.40 -1.42; Rh(s) 0.21 -1.24 -1.52; Rh(s) 2.05 0.52 -0.71; Rh(s) -2.45 0.99 0.03; Rh(s) -1.94 -1.63 0.02; Rh(s) 3.49 4.88 0.07; Rh(s) 1.50 3.15 -0.63; Rh(s) -1.25 -4.28 0.20; H(l) -0.08 -5.48 0.59; H(l) -2.29 2.42 1.03; H(l) 3.26 -3.37 0.45"}}, "notes": ["Rh(CH2CHCHCH2)(Cp)* is bound differently on the clean face (Rh to 5 Rh; C to 2 Rh; C to 1 Rh (×4)), so the two faces' values are of unlike states."], "run_times": ["a search for a fragment's layers with the learned potential PET-MAD (162 atoms): 3,652 s on 16 vCPUs (AMD EPYC).", "anneals by molecular dynamics, and relaxations with a learned potential, and not DFT (140 atoms): 106 s on one shared H100.", "relaxations with a learned potential, and not DFT (140 atoms): 1 s on one shared H100.", "rev-vdW-DF2 relaxation of a slab in our DFT code, 4 runs (140 atoms): 114 to 231 s each on 16 vCPUs (AMD EPYC).", "rev-vdW-DF2 single point on a slab in our DFT code, with a search for lower electronic states, 4 runs (140 to 161 atoms): 67 to 1,032 s each on 16 vCPUs (AMD EPYC, Intel Xeon).", "a search for a fragment's poses with the learned potential PET-MAD (141 atoms): 1,648 s on 16 vCPUs (AMD EPYC).", "a search for a step's saddles with the learned potential PET-MAD, 2 runs (141 to 161 atoms): 2,630 to 3,093 s each on 16 vCPUs (AMD EPYC, Intel Xeon).", "a search for a fragment's poses among spectators with the learned potential PET-MAD (161 atoms): 1,698 s on 16 vCPUs (AMD EPYC).", "rev-vdW-DF2 search for a saddle and its ends in our DFT code, with the learned potential PET-MAD choosing the steps (161 atoms): 7,951 s on 16 vCPUs (Intel Xeon).", "r²SCAN+rVV10 single point on a slab in our DFT code, with a search for lower electronic states, 2 runs (140 to 161 atoms): 243 to 693 s each on 16 vCPUs (AMD EPYC, Intel Xeon).", "optB88-vdW single point on a slab in our DFT code, with a search for lower electronic states, 2 runs (140 to 161 atoms): 122 to 383 s each on 16 vCPUs (Intel Xeon).", "RPBE single point on a slab in our DFT code, with a search for lower electronic states, 2 runs (140 to 161 atoms): 112 to 239 s each on 16 vCPUs (AMD EPYC, Intel Xeon).", "rev-vdW-DF2 force constants of an adsorbate by finite differences in our DFT code, 4 runs (161 atoms): 1,987 to 2,300 s each on 16 vCPUs (AMD EPYC, Intel Xeon)."]}